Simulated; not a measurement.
{"formula": "ZnSnO3", "space_group": "R3c", "property": "surface energy and band edges", "of": {"face": "(1 1 -2 0)", "termination": "O, with O at 0.19 Å and O at 0.28 Å beneath it as cut"}, "method": {"name": "r²SCAN on a slab, with HSE06 for the band edges that are marked so", "program": "our DFT code", "known_error": "In our tests on ten faces, ionisation energies were on average 0.4 eV off in HSE06 and 0.8 in r²SCAN, and up to 1.1 and 1.7 too low (MgO), and seven faces' affinities 0.3 and 0.4 eV off on average, and up to 0.9 and 1.2; the surface energy is untested."}, "notes": ["The band edges are the crystal's own, and leave out the face's states in the gap.", "The cut breaks 9.4 Sn–O (2.04 to 2.10 Å) and 9.4 Zn–O (1.99 to 2.33 Å) bonds per nm², for the two new faces together.", "The slab is bare and stoichiometric. A learned potential (PET-OMat) chose its cut and starting positions, from which r²SCAN relaxed it, with its middle held. A reconstruction may have been missed.", "The values leave out spin–orbit coupling.", "The remaining notes are on the crystal's structure and ground state.", "The gap of an oxide of Zn, Cd, In or tetravalent Sn in r²SCAN is often half the real one."], "caution": "The crystal's structure or ground state is in some doubt; see the notes after the results.", "values": {"surface_energy_J_per_m2": 1.59, "ionisation_energy_eV": 7.77, "electron_affinity_eV": 5.77, "ionisation_energy_hse06_eV": 8.66, "electron_affinity_hse06_eV": 5.51, "gap_at_face_eV": 1.43, "filled_surface_states_above_valence_top_eV": 0.57, "tensile_surface_stress_averaged_over_directions_N_per_m": 1.0, "outer_atoms_move_out_from_slab_middle_A": {"O": 0.06}}, "structure": {"cell": {"a": 5.27, "c": 14.021}, "sites": [["Zn", "6a", 0, 0, 0], ["Sn", "6a", 0, 0, 0.2179], ["O", "18b", 0.0358, 0.3569, 0.2876]], "relaxed_in": "r²SCAN", "starting_structure": "a calculated one from the Materials Project", "slab": {"atoms": 60, "thickness_A": 15.8, "surface_cell": {"a": 5.58, "b": 7.67, "gamma": 85.5}}}, "ground_state": {"method": "r²SCAN", "program": "our DFT code", "energy_above_hull_meV_per_atom": 32, "magnetic_order": "none"}, "notes_on_the_results": {"notes": ["The remaining notes are on the crystal's structure and ground state.", "Only estimates put some other structures of this formula higher, so one may still be lower. They rest partly on a stored DFT result in VASP's r²SCAN+rVV10, shifted by a fit to the scale of our DFT code's r²SCAN, and partly on a structure that a learned potential relaxed, and DFT didn't."]}, "run_times": {"this_property": ["The learned potential PET-OMat, first guess at the structure, which DFT may not use (10 atoms): 9 s on 4 vCPUs (AMD EPYC).", "The learned potential PET-OMat, screening and relaxations of candidate slabs, 4 runs (at most 128 atoms): from 68 s (1 face) to 5.6 min (13 faces) on 16 vCPUs, summing to 10 min.", "Our DFT code, r²SCAN relaxation in a fixed cell (40 atoms, 9 k-points, cell with vacuum, 6 steps): 3.6 min on 4 vCPUs (AMD EPYC 9R45).", "Our DFT code, r²SCAN relaxation in a fixed cell, 4 runs (cell with vacuum): from 4.2 min (60 atoms, 9 k-points, 7 steps) to 96 min (100 atoms, 28 k-points, 10 steps) on 16 vCPUs, summing to 1.9 h.", "Our DFT code, r²SCAN single point (40 atoms, 12 k-points, cell with vacuum): 4 s on one H100 GPU.", "Our DFT code, r²SCAN single point, 7 runs: from 6 s (10 atoms, 112 k-points) to 2.0 min (10 atoms, 1,870 k-points) on 4 vCPUs, summing to 4.1 min.", "Our DFT code, r²SCAN single point, 15 runs: from 16 s (50 atoms, 16 k-points, cell with vacuum) to 50 min (100 atoms, 66 k-points, cell with vacuum) on 16 vCPUs, summing to 1.9 h.", "Our DFT code, r²SCAN single point with band energies (60 atoms, 12 k-points, bands at 29 k-points, cell with vacuum): 3.0 min on 16 vCPUs (AMD EPYC).", "Our DFT code, r²SCAN single point with band energies, 2 runs (10 atoms, bands at 1 k-point): 3 s (4×4×4 k-mesh) and 7 s (108 k-points) on 4 vCPUs.", "Our DFT code, HSE06 single point, 3 runs: from 18 s (10 atoms, 108 k-points) to 2.0 h (60 atoms, 12 k-points, cell with vacuum) on 16 vCPUs, summing to 2.1 h.", "Together these used 98 vCPU-hours and 4 s of an H100.", "These runs were for 5 cuts of its faces together."]}}